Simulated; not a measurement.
{"step": "TiI4* → TiI3* + I*", "covered_by": "CH3*, 12 in the cell, or 8.8 a nm²", "face": "γ-TiAl(110)", "about": "Part of a network of reactions for the thermal atomic layer deposition of TiAl on itself. The slab was cut from the crystal at rev-vdW-DF2's lattice (a = 2.808, c = 4.064 Å), and is 8.4 Å thick, with its lowest 57% of atoms held and Al outermost. Its indices are those of the usual four-atom cell, whose a is √2 times that one. In rev-vdW-DF2 it had the lowest surface energy, by only 1 to 3%, of 8 endings of 5 low-index faces that aren't polar, each in its smallest cell, at chemical potentials midway between those of the film's equilibria with its two neighbouring solids. In rev-vdW-DF2's tests of this slab with Cl, CO and an adatom, a finer k-mesh than the energies' moved an energy of adsorption by up to 0.02 eV (1.3%), a wider cell (where the site was the same) by 0.02 eV (1.4%), and more held layers by 0.09 eV (6.0%), where the percentages are of those energies' mean size. The film is taken to be this form of the crystal, though it may grow in another, or be amorphous. The clean slab has no moment in rev-vdW-DF2, but r²SCAN+rVV10 has a magnetic state that is 5 meV an atom lower, which isn't used.", "method": "Plane-wave PAW DFT in our DFT code. rev-vdW-DF2 made the structures and vibrations, from starts that learned potentials proposed, and r²SCAN+rVV10, optB88-vdW and RPBE are single points on those structures. optB88-vdW is close kin to rev-vdW-DF2, so their agreement shows little. RPBE has no dispersion, so it binds large fragments too weakly, to the slab and to each other. A star marks what is adsorbed. Energies are electronic, with no zero-point energy unless they say so. PET-MAD ran with D3 dispersion. The slab is Al48Ti36, with its lowest 48 atoms held, in a cell of 1.37 nm² by 27.5 Å, with a dipole correction. Its k-mesh is 2×2 shifted for structures and 3×3 for energies, which are extrapolated from a Gaussian smearing of 0.2 eV. Each energy had a search for lower electronic states. rev-vdW-DF2's also tested for a magnet, and the other methods have spin only where it found one. In a bond or a structure the slab's atoms are marked (s) and the layer's (l), and z is from the slab's highest atom under the layer alone. Atoms count as bonded within 1.22 times the sum of their covalent radii plus 0.1 Å, and hollows of different stacking aren't told apart. Wavenumbers are with the slab held still, so by the reduced mass the stretch of a bond to one of its atoms is too low, by up to about half where that atom is much the lighter. The layer is held still too, so the stretch of a heavy atom's bond to one of its light atoms can be several times too low. The layer's copies are spectators, and whatever the equation names is added to them. Every structure has that same count, which stay whole on the slab but are arranged anew, and its energy is taken against the layer alone, as its own search arranged it, which needn't be the lowest way. What is added can squeeze the spectators into the rest of a small cell, which can cost more than on a wide face at this coverage. Only a metal atom that is added, bare or in a complex, may bond to spectators, and not if one of its ligands is their like. Any other bond to one counts as another species, and so as another step. Whether such a layer would form, or last at a process's temperature, isn't tested here. Each reactant and product is at its lowest found, in a cell of its own with the whole layer. But TiI4* was sought by landing the free molecule, so a lower form may lie behind a barrier. A path may pass through such a form, and the values still count from the given one.", "the_layer_alone_in_rev-vdW-DF2": {"copies_by_their_bonds": {"C to 1 Al": 10, "C to 1 Al and 2 Ti; H to 1 Ti (×2)": 2}, "it_rebuilds_the_face": "It moves atoms of the slab by up to about 1.5 Å."}, "search": "The learned potential PET-MAD began 36 scans and 80 guesses with the bonds half made, tried tops in 96 further arrangements of the spectators, and refined the lowest. DFT tried 1 of its lowest paths, and a lower one may exist. Moves between sites, of the spectators too, are taken to be faster than the step.", "known_errors": ["Against 15 barriers of small molecules on Ru, Rh, Ir and NiAl, derived from measurements (three are those of functionals that match molecular beams, one of them RPBE), the mean absolute error was 0.41 eV (46% of the mean size) in rev-vdW-DF2, 0.50 (55%) in r²SCAN+rVV10, 0.35 (39%) in optB88-vdW and 0.16 (18%) in RPBE. On average rev-vdW-DF2 put the 7 from the gas 0.56 eV (77%) too low, the 5 splittings on the surface 0.29 eV (31%) too low and the 3 recombinations 0.28 eV (22%) too high. In rev-vdW-DF2, 29 differences between them of over 0.2 eV (0.87 on average) were 58% off, and 86% had the right sign. So rev-vdW-DF2 missed our pass mark (0.2 eV and 25%, with differences under 50% off and 85% right in sign). RPBE met it. Trends between faces are barely tested. No measured case had a halogen, a precursor or a large ligand, or was on Mo or a silicide.", "In all 26 whole reactions that were checked against tabulated enthalpies (of metal halides, carbonyls and RuO₄), all four methods put the way from the gaseous precursor to the film too far uphill, by a mean 1.6 to 1.9 eV a molecule (47% to 57% of the mean size). Their spread doesn't show this error, and how it's shared among the steps is unknown.", "That check is of clean faces. Among spectators only two values were checked, water's binding among O on Ru and CO's barrier to burning among O on Rh (with 0.44 of a layer, against the measured 0.5), and the mean absolute error was 0.18 eV (20% of the mean size) in rev-vdW-DF2, 0.33 (37%) in r²SCAN+rVV10, 0.18 (21%) in optB88-vdW and 0.27 (30%) in RPBE. These are too few for a pass.", "A lower arrangement may exist. A fragment that is no step's reactant has seldom had such a start.", "Of 161 random states and tops on covered faces, a search twice as long from another seed found one lower by over 0.1 eV for 29 (18%), by 1.12 eV at most, and only a higher one for 25. It found one for 1 of the 2 that had none.", "In 14 random cases with no spin in the narrower cells, VASP's r²SCAN+rVV10 gave the saddles' heights over their two ends within 0.008 eV of this program's on average (1.0% of their mean size), and 0.04 eV at worst."], "outcome": "The top is a saddle that was converged on DFT's forces, with a negative curvature along its mode. DFT relaxations from its two sides gave the structures before and after it. Those could stop at 0.05 eV/Å, so either may be a shelf and no true minimum.", "top_above_the_reactants_eV": {"covered": {"rev-vdW-DF2": 0.48, "r²SCAN+rVV10": 0.46, "optB88-vdW": 0.51, "RPBE": 0.68, "range": "0.22 eV, 41% of their mean size (0.05 eV without RPBE)"}, "clean": {"rev-vdW-DF2": 0.13, "r²SCAN+rVV10": 0.11, "optB88-vdW": 0.17, "RPBE": 0.22}}, "top_above_the_free_molecule_eV": {"covered": {"rev-vdW-DF2": -0.24, "r²SCAN+rVV10": -0.29, "optB88-vdW": -0.4, "RPBE": 1.03, "range": "1.43 eV, 292% of their mean size (0.16 eV without RPBE)", "signs": "differ, but only by RPBE's"}, "clean": {"rev-vdW-DF2": -0.86, "r²SCAN+rVV10": -0.84, "optB88-vdW": -0.95, "RPBE": 0.05}}, "rise_of_the_top_from_the_clean_face_eV": {"rev-vdW-DF2": 0.62, "r²SCAN+rVV10": 0.55, "optB88-vdW": 0.54, "RPBE": 0.98, "range": "0.44 eV, 65% of their mean size (0.08 eV without RPBE)", "signs": "agree"}, "rates": {"about": "By transition-state theory, at kT/h over the highest in free energy of the top and the two sides, with no tunnelling, diffusion or count of equivalent paths. Where two fragments meet, a constant is per site, and is to be multiplied by both coverages. The adsorbate's atoms vibrate harmonically on a rigid slab, with imaginary modes and those under 50 cm⁻¹ raised to that, which understates the entropy of what is loosely bound. They leave out the layer's own vibrations and the entropy of its arrangements. The products apart have no energy here, so no rise to them is counted.", "°C": [200, 300, 400], "forward": {"rev-vdW-DF2_zero_point_change_to_the_top_eV": -0.01, "rev-vdW-DF2_prefactor_over_the_top_at_300_°C_per_s": "1.1e+12", "log10_rate_constant_per_s": {"rev-vdW-DF2": [7.0, 7.9, 8.5], "r²SCAN+rVV10": [7.2, 8.1, 8.7], "optB88-vdW": [6.7, 7.6, 8.3], "RPBE": [4.8, 6.1, 7.0], "range": [2.4, 2.0, 1.7], "range_without_RPBE": [0.5, 0.5, 0.4]}}, "from_the_gas": {"about": "Of an ideal gas that is trapped at every collision, and then either leaves or takes this step, on 15 sites a nm². It assumes a free way to where the path begins, which may be a ready hole in the layer, so the real chance may be orders of magnitude lower.", "collisions_per_site_and_s_at_10_Pa": [3400.0, 3100.0, 2900.0], "log10_chance_per_collision_if_the_way_in_is_free": {"rev-vdW-DF2": [-3.1, -3.3, -3.5], "r²SCAN+rVV10": [-2.6, -2.9, -3.1], "optB88-vdW": [-1.4, -1.9, -2.3], "RPBE": [-16.7, -14.5, -13.0], "range": [15.3, 12.6, 10.7], "range_without_RPBE": [1.7, 1.4, 1.2]}}}, "in_rev-vdW-DF2": {"apart": {"TiI4*": "no bond to the slab"}, "along_the_path": {"before": {"eV_against_the_top_on_the_structures_mesh": -0.4, "parting_Ti1–I5_Å": 2.63, "bonded": "no bond to the slab"}, "top": {"eV_against_the_top_on_the_structures_mesh": 0.0, "parting_Ti1–I5_Å": 3.28, "bonded": "I to 1 Al; Ti to a spectator's C"}, "after": {"eV_against_the_top_on_the_structures_mesh": -0.06, "parting_Ti1–I5_Å": 4.31, "bonded": "I to 1 Al; Ti to a spectator's C"}}, "at_the_top": {"bonds_to_the_slab_Å": {"I5–Al(s)": [2.81]}, "own_bonds_Å": {"Ti1–I2": 2.58, "Ti1–I3": 2.6, "Ti1–I4": 2.58, "Ti1–I5": 3.28}, "bader_charge_e": -0.41, "bader_charges_e": {"Ti1": 1.52, "I2": -0.43, "I3": -0.43, "I4": -0.43, "I5": -0.64}, "work_function_eV": {"the_layer_alone": 4.26, "with_it": 4.94}, "moment_of_the_cell_μB": 0.53, "wavenumbers_cm-1": "9i 11 16 27 38 43 48 59 65 70 89 106 235 267 309", "to_the_nearest_spectators_Å": ["Ti1–C(l) 2.42", "I5–H(l) 3.03", "I5–H(l) 3.03"], "structure_Å": "Ti1 0.00 0.00 4.20; I2 -2.52 -0.11 4.74; I3 0.95 -2.16 5.29; I4 1.41 1.84 5.33; I5 -0.67 2.39 2.05; Al(s) -0.63 1.89 -0.71; C(l) 0.53 -0.82 1.99; H(l) 0.89 4.68 0.84; H(l) -3.53 1.36 2.13"}}, "notes": ["TiI4* is bound differently on the clean face (I to 1 Al (×3)), so the two faces' values are of unlike states.", "On the clean face, the reactants are still whole on both sides of the saddle, so it only changes how they're bound. ", "In RPBE the reactant lies above the free molecule at this structure, so barriers and rates from that state mean little there."], "doubts": ["The barrier to getting through the layer from the gas has no estimate here, and may be what limits this step.", "Some of these results are doubtful; see the notes after them."], "notes_on_the_results": {"doubts": ["TiI4*, with the layer, moves an atom of the slab by about 1.87 Å, so it doesn't simply lie on the face as that was cut.", "TiI4* has a moment, but r²SCAN+rVV10 would make the whole slab a magnet. So that method ran without spin, and its energy includes rev-vdW-DF2's change with spin, of -0.01 eV.", "TiI4* has a moment in RPBE that differs from rev-vdW-DF2's by over 2 μB, so that energy may include the slab's own magnetism.", "TiI4* on the clean face has a moment, but r²SCAN+rVV10 would make the whole slab a magnet. So that method ran without spin, and its energy includes rev-vdW-DF2's change with spin, of -0.06 eV.", "TiI4* on the clean face has a moment in RPBE that differs from rev-vdW-DF2's by over 2 μB, so that energy may include the slab's own magnetism.", "The top, with the layer, moves an atom of the slab by about 1.74 Å, so it doesn't simply lie on the face as that was cut.", "The top has a moment, but r²SCAN+rVV10 would make the whole slab a magnet. So that method ran without spin, and its energy includes rev-vdW-DF2's change with spin, of -0.05 eV.", "The top has a moment in RPBE that differs from rev-vdW-DF2's by over 2 μB, so that energy may include the slab's own magnetism.", "The top is taken against the reactant's rearranged layer too.", "The layer itself may not last. In rev-vdW-DF2 a structure of it in which one of the slab's atoms left its site lay 0.18 eV lower, and was set aside.", "The clean face's top has a moment, but r²SCAN+rVV10 would make the whole slab a magnet. So that method ran without spin, and its energy includes rev-vdW-DF2's change with spin, of -0.08 eV.", "The clean face's top has a moment in RPBE that differs from rev-vdW-DF2's by over 2 μB, so that energy may include the slab's own magnetism."]}, "run_times": ["a search for a fragment's layers with the learned potential PET-MAD (172 atoms): 9,040 s on 16 vCPUs (AMD EPYC).", "anneals by molecular dynamics, and relaxations with a learned potential, and not DFT (132 atoms): 129 s on one shared H100.", "relaxations with a learned potential, and not DFT (132 atoms): 3 s on one shared H100.", "rev-vdW-DF2 relaxation of a slab in our DFT code, 5 runs (132 atoms): 113 to 417 s each on 16 vCPUs (AMD EPYC, Intel Xeon).", "rev-vdW-DF2 single point on a slab in our DFT code, with a search for lower electronic states, 6 runs (132 to 137 atoms): 31 to 904 s each on 16 vCPUs (AMD EPYC, Intel Xeon).", "a search for a fragment's poses with the learned potential PET-MAD (89 atoms): 401 s on 16 vCPUs (AMD EPYC).", "a search for a step's saddles with the learned potential PET-MAD, 2 runs (89 to 137 atoms): 1,313 to 7,489 s each on 16 vCPUs (AMD EPYC).", "a search for a fragment's poses among spectators with the learned potential PET-MAD (137 atoms): 1,908 s on 16 vCPUs (Intel Xeon).", "rev-vdW-DF2 search for a saddle and its ends in our DFT code, with the learned potential PET-MAD choosing the steps (137 atoms): 1,417 s on 16 vCPUs (Intel Xeon).", "r²SCAN+rVV10 single point on a slab in our DFT code, with a search for lower electronic states, 3 runs (132 to 137 atoms): 302 to 607 s each on 16 vCPUs (AMD EPYC, Intel Xeon).", "optB88-vdW single point on a slab in our DFT code, with a search for lower electronic states, 2 runs (132 atoms): 51 to 189 s each on 16 vCPUs (AMD EPYC, Intel Xeon).", "RPBE single point on a slab in our DFT code, with a search for lower electronic states, 2 runs (132 atoms): 41 to 168 s each on 16 vCPUs (AMD EPYC, Intel Xeon).", "rev-vdW-DF2 single point on a slab in our DFT code, with a search for lower electronic states (137 atoms): 251 s on 32 vCPUs (AMD EPYC).", "optB88-vdW single point on a slab in our DFT code, with a search for lower electronic states (137 atoms): 204 s on 32 vCPUs (AMD EPYC).", "RPBE single point on a slab in our DFT code, with a search for lower electronic states (137 atoms): 405 s on 32 vCPUs (AMD EPYC).", "rev-vdW-DF2 force constants of an adsorbate by finite differences in our DFT code (137 atoms): 816 s on 16 vCPUs (AMD EPYC)."]}